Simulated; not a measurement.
{"formula": "Co3Al2Si3O12", "space_group": "Ia-3d", "property": "relaxed structure and formation energy", "method": {"name": "r²SCAN+U (U = 2.3 eV on Co)", "program": "dft", "known_error": "On oxides and halides with a U in our tests, it missed measured formation enthalpies by 0.03 eV per atom and volumes by 1% on average. Its competing phases and elements may have used any of our builds. Put on one zero, their energies agreed within 0.13 meV per atom in nine of ten, but about one magnetic run in fifty ended in another state."}, "notes": ["A learned potential took the relaxation's first steps, and DFT finished it. No distortion of lower symmetry was looked for, except any that an order of spins or orbitals brings, so the crystal may be unstable against one.", "The hull is built from a list of measured and predicted phases of these elements, in the same method. Most of those were relaxed by a learned potential and then loosely by DFT, which in a few left the potential's cell as it was.", "The energies of the metals with a U, and of O₂, F₂ and Cl₂, each have a shift that is fitted to measured formation enthalpies.", "Our list of phases has no other structure of this formula, so none was compared.", "In our tests on oxides, the gap in r²SCAN with a U missed measured ones by 0.5 eV on average, and was about as often too wide as too narrow.", "r²SCAN+U can choose the wrong magnetic order, or give one to a crystal that really has none."], "caution": "Some of these results are doubtful; see the notes after them.", "values": {"formation_energy_eV_per_atom": -2.641, "energy_above_hull_meV_per_atom": 13, "band_gap_eV": 3.85, "gap_is_direct": true, "least_direct_gap_eV": 3.85, "density_g_per_cm3": 4.48, "volume_Å3_per_atom": 9.4, "magnetic_order": "antiferromagnetic", "kind_of_order_is_decided_in_this_method": true, "net_moment_μB_per_formula_unit": 0.0, "dimensions_of_bonding": 3, "is_polar": false, "nearest_neighbours_Å": {"Si–O": 1.64, "Al–O": 1.89, "Co–O": 2.21}, "neighbours": {"Co": "8 O (4 at 2.21 and 4 at 2.33 Å)", "Al": "6 O at 1.89 Å [AlO₆ octahedron]", "Si": "4 O at 1.64 Å [SiO₄ tetrahedron, angles 101 to 114°]", "O": "1 Si at 1.64 Å, 1 Al at 1.89 Å (Si–O–Al 131°) and 2 Co at 2.21 and 2.33 Å"}, "shortest_distances_of_other_pairs_Å": {"Co–Si": 2.86, "Co–Al": 3.2, "Al–Si": 3.2, "Co–Co": 3.51, "Si–Si": 3.51}, "lowest_mixture_of_other_formulas": [{"formula": "CoAl2O4", "space_group": "Fd-3m", "share_of_atoms": 0.35, "formation_energy_eV_per_atom": -2.834, "structure_is_from": "the Materials Project"}, {"formula": "Co2SiO4", "space_group": "Pnma", "share_of_atoms": 0.35, "formation_energy_eV_per_atom": -2.073}, {"formula": "SiO2", "space_group": "P3_221", "share_of_atoms": 0.3, "formation_energy_eV_per_atom": -3.12, "structure_is_from": "the Materials Project"}], "energy_above_that_mixture_meV_per_atom": 13}, "measured": ["Measured at an unlisted temperature: a = 11.460 Å (Ross et al., American Mineralogist 81, 61, 1996; COD 9001715). The relaxed volume is 0.1% smaller. In the measured cell, the relaxed fractional coordinates put every atom within 0.01 Å of its measured place.", "Measured: volume 9.40 Å³/atom (diffraction).", "Measured: volume 9.41 Å³/atom (diffraction)."], "structure": {"cell": {"a": 11.456}, "sites": [["Co", "24c", 0.125, 0, 0.25], ["Al", "16a", 0, 0, 0], ["Si", "24d", 0.375, 0, 0.25], ["O", "96h", 0.0339, 0.0514, 0.6528]], "relaxed_in": "r²SCAN+U (U = 2.3 eV on Co)", "before_relaxation": {"source": "a measured one from the Crystallography Open Database", "space_group": "Ia-3d", "cell": {"a": 11.46}, "sites": [["Co", "24c", 0.125, 0, 0.25], ["Al", "16a", 0, 0, 0], ["Si", "24d", 0.375, 0, 0.25], ["O", "96h", 0.0336, 0.0512, 0.6529]]}}, "notes_on_the_results": {"notes": ["Through its 8 O, Co shares edges with 4 Co, 4 Al and 2 Si, and corners with 4 Si. Through its 6 O, Al shares edges with 6 Co, and corners with 6 Si. Through its 4 O, Si shares edges with 2 Co, and corners with 4 Co and 4 Al.", "The formation energy is relative to Co's fitted energy, fcc Al, diamond Si and O₂'s fitted energy.", "The relaxed crystal is itself among the listed phases, one from the Materials Project, and the Materials Project or the COD lists a sample in its space group.", "Occupations of the d shells' natural orbitals, out of 1 for each spin, with U = 2.3 eV on Co: Co, majority 1.00 × 5 and minority 1.00 × 2, 0.10, 0.08, 0.06.", "The electrons with a U may settle in several states, and this is the lowest that a search found in this cell.", "The band gap is direct, at H. The conduction bands are as low at N, to within 0.01 eV."]}, "run_times": {"relaxation_and_ground_state": ["The learned potential PET-OMat, first guess at the structure, which DFT may not use (80 atoms): 12 s on 4 vCPUs (Intel Xeon).", "r²SCAN+U single point, 6 runs (80 atoms, spin-polarised): from 12 s (3×3×3 k-mesh) to 67 s (4×4×4 k-mesh) on 16 vCPUs (AMD EPYC), summing to 3.2 min.", "r²SCAN+U single point, 2 runs (80 atoms, 2×2×2 k-mesh, spin-polarised, light settings): 25 s each on 4 vCPUs (AMD EPYC).", "r²SCAN+U search for the lowest filling of the orbitals (80 atoms, 2×2×2 k-mesh, spin-polarised, light settings): 94 s on 16 vCPUs (AMD EPYC).", "r²SCAN+U search for the lowest filling of the orbitals (80 atoms, 2×2×2 k-mesh, spin-polarised, light settings): 45 s on 4 vCPUs (AMD EPYC).", "r²SCAN+U relaxation (80 atoms, 3×3×3 k-mesh, spin-polarised, 6 steps): 30 s on 16 vCPUs (Intel Xeon).", "r²SCAN+U single point, 23 runs (light settings): from 13 s (80 atoms, 3×3×3 k-mesh) to 76 s (80 atoms, 3×3×3 k-mesh, spin-polarised) on 16 vCPUs (AMD EPYC), summing to 13 min.", "r²SCAN+U single point with band energies, 3 runs (80 atoms, 4×4×4 k-mesh, spin-polarised): from 80 s (bands at 16 k-points) to 97 s (bands at 23 k-points) on 16 vCPUs (AMD EPYC), summing to 4.4 min.", "Together these used 6.3 vCPU-hours."]}}